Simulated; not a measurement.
{"formula": "Hf3Ni2Pd2P4", "space_group": "Pm", "property": "orbital make-up of the electronic states", "method": {"name": "r²SCAN, with Löwdin's projections of the states", "program": "our DFT code", "known_error": "In our tests on 61 crystals, our DFT code and VASP agreed within 0.05 eV on a centre and 1 point on a share nine times in ten, but another choice of orbitals often changes a share by 10 to 60% of itself, and typically moves a centre by 0.1 eV, or by 0.3 for an early metal's d and 0.7 for a metal's p."}, "notes": ["Our DFT code projects the states on free atoms' orbitals, made orthogonal by Löwdin's method, and our own script averages over energy, so counts and shares are approximate.", "A shell's centre is the mean energy of the middle 80% of its filled states, over all its element's atoms, and its marks are the means around their 10% and 90% points. Its count includes its share of the bonds, so a formally empty shell has one too.", "Energies are from the Fermi level, and states are counted down to −12 eV, or −17 for Hf 5d and P 3p. A shell may have gaps between its marks, so its centre is a mean and needn't be a level. Weight in a distant band can pull a mark far out, and the centre too.", "Densities of states are of both spins, and are converged to about 5%, except beside narrow peaks and in dips. Those at the Fermi level are averaged over about 0.1 eV, so beside a steep edge they take in its tail.", "The rest of the states lies in shells that aren't named, such as most elements' outer s, or in no orbital, as between the atoms. Most metals' empty p shells aren't projected on, so their neighbours' counts and shares take in part of that weight.", "These states are calculated without spin–orbit coupling, which would split Hf 5d."], "structure": {"cell": {"a": 6.396, "b": 3.731, "c": 7.146, "beta": 91.21}, "sites": [["Hf", "1a", 0, 0, 0], ["Hf", "1a", 0.4935, 0, 0.8499], ["Hf", "1b", 0.5526, 0.5, 0.4721], ["Ni", "1a", 0.3915, 0, 0.2189], ["Ni", "1b", 0.6514, 0.5, 0.1053], ["Pd", "1a", 0.8809, 0, 0.5921], ["Pd", "1b", 0.1783, 0.5, 0.7225], ["P", "1a", 0.274, 0, 0.5192], ["P", "1a", 0.7602, 0, 0.2723], ["P", "1b", 0.2865, 0.5, 0.0628], ["P", "1b", 0.7787, 0.5, 0.8045]], "relaxed_in": "r²SCAN", "starting_structure": "a calculated one from the Open Quantum Materials Database"}, "values": {"filled_shells": {"Hf 5d": {"electrons_per_atom": 3.1, "centre_eV": -3.65, "lower_mark_eV": null, "upper_mark_eV": -0.9}, "Ni 3d": {"electrons_per_atom": 8.8, "centre_eV": -2.71, "lower_mark_eV": -4.8, "upper_mark_eV": -1.2}, "Pd 4d": {"electrons_per_atom": 9.2, "centre_eV": -4.08, "lower_mark_eV": -6.1, "upper_mark_eV": -1.9}, "P 3p": {"electrons_per_atom": 3.8, "centre_eV": -4.74, "lower_mark_eV": -7.0, "upper_mark_eV": -1.5}}, "states_at_the_fermi_level_per_eV_per_atom": 0.14, "mean_states_per_eV_per_atom_in_ranges_from_the_fermi_level": {"−1.5 to 0 eV": 0.46, "−0.3 to 0 eV": 0.12, "0 to 0.3 eV": 0.31, "0 to 1.5 eV": 0.44}, "shares_at_the_fermi_level_percent": {"Hf 5d": 43, "Ni 3d": 24, "P 3p": 17, "Pd 4d": 9, "the rest": 7}, "states_at_the_fermi_level_per_eV_per_atom_of_its_element": {"Hf 5d": 0.21, "Ni 3d": 0.18, "Pd 4d": 0.068, "P 3p": 0.063}}, "ground_state": {"method": "r²SCAN", "program": "our DFT code", "energy_above_hull_meV_per_atom": 34, "magnetic_order": "none"}, "notes_on_the_results": {"notes": ["Part of Hf 5d lies far down, among the s bands, which pull its lower mark down to −9.2 eV, so that isn't given as a value.", "Within 1.5 eV of the Fermi level the density of states, per eV and atom and averaged over about 0.1 eV, is highest (0.95) at −0.90 eV. Within 1.5 eV of the Fermi level it is lowest (0.10) at −0.10 eV."]}, "run_times": {"this_property": ["Our DFT code, r²SCAN single point with density of states (11 atoms, 300 k-points, 1,782-point k-mesh for the density of states): 84 s on 16 vCPUs (AMD EPYC)."]}}